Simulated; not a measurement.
{"property": "core-level binding energies and their shifts (XPS)", "surface": "amorphous SiO₂ with 4.1 OH per nm²", "species": "What this step leaves on the surface.", "step": "First ligand exchange, on amorphous SiO₂ with 4.1 OH per nm²: SiHMe(OEt)₂ binds at O–H and loses OEt as EtOH", "equation": "O–H* + SiHMe(OEt)₂ → O–SiHMe(OEt)* + EtOH", "notation": "A star marks what is bound to the surface. Me is methyl and OEt is ethoxo.", "molecules": ["SiHMe(OEt)₂, diethoxy(methyl)silane (DEMS)", "EtOH, ethanol"], "structure_from": "r²SCAN+rVV10 in our DFT code relaxed it, after a search with a learned potential. In that functional the step's energy is -0.87 eV, where a negative one is downhill. That doesn't show that the step occurs, and the product may have lower forms.", "series": ["Core levels after a step on several surfaces: SiHMe(OEt)₂ binds at X–H and loses OEt as EtOH, changing the surface", "Core levels after a step on amorphous SiO₂ with 4.1 OH per nm²: a precursor of Si binds at O–H and loses OEt as EtOH, changing the rest of the precursor", "Core levels after a step on amorphous SiO₂ with 4.1 OH per nm²: SiHMe(OEt)₂ binds at O–H and loses L as HL, changing which ligand L reacts", "Core levels after a step on amorphous SiO₂ with 4.1 OH per nm²: SiHMe(OEt)₂ loses one OEt after another, the first as it arrives from the gas, changing the number of ligands already lost"], "slab": "The slab was cut from a glass that the learned potential PET-MAD-S 1.6 quenched from the melt, and that r²SCAN+rVV10 relaxed to zero stress. Its lower part is held, and the cut bonds there are capped with H or OH. That potential chose which silanols to condense, and annealed the top, and r²SCAN+rVV10 then chose among several forms. Here its cell has 61 O, 30 Si, 20 H and 3 C in all, on 1.45 nm², which makes 0.69 of the added species per nm². This is one patch of 1.5 nm² of one glass, whose sites differ from each other and from other patches'. It has strained small rings, and hollows about 5 Å deep. The clean face is metastable, as a rearranged form of a slab of 101 atoms lies about 1.6 eV lower in r²SCAN+rVV10.", "definition": "A binding energy is the energy that takes one electron out of that atom's core shell, with the other electrons relaxed and the nuclei held, as in the main line of an X-ray photoelectron spectrum (XPS). It counts from the clean face's vacuum level, with the substrate's own lines held where they are on the clean face, as spectra are aligned in practice. A measured spectrum counts from the sample's Fermi level, and so lies several eV lower, so it's the distances between the lines here, the substrate's included, that compare with one. A shift is this line less the other, so that a positive one is a higher binding energy. Its initial-state part is the change in the depth of the shell's Kohn–Sham level without a hole, and its final-state part is the rest, which is negative where the hole is better screened. Satellites, multiplets and vibrations are left out.", "method": "Plane-wave PAW DFT in VASP 6.6.1, in r²SCAN, HSE06 and PBEsol, all on that one structure, with a cutoff of 450 eV, real-space projectors, Gaussian smearing of 0.05 eV, the Γ point, and the Coulomb kernel cut off across the vacuum. The PAW files are O, Si_GW, H and C. Each energy is the difference of two self-consistent total energies, with and without the hole (ΔSCF). The hole is spherical and has no spin, and the rest of the core is frozen. The runs have no spin. The electron leaves the slab. Our own classical correction turns the thin slab, with a hole in every cell, into a thick solid with one hole. It treats the hole as a charge in a layered dielectric (after Komsa and Pasquarello, Phys. Rev. Lett. 110, 095505, 2013), whose permittivity is the slab's own answer to a field in r²SCAN. With a hole the bands' fillings are held, with few or no empty bands, so VASP's warnings of too few bands and of their order are expected. The energy is minimised until a step gains under 3 meV, or for at most 16 steps (twice, if those still gain over 30), in PBEsol from the ground state's orbitals, and then in each other functional from the last one's. That aims at the state which grows out of the ground state, though where the hole pulls an empty level down, electrons can drift into it. Charges are Bader's, from critic2, and count the hole's own. They're only a rough guide to a shift, since a hole makes its atom's basin swell, and the border between two atoms of one element moves easily. So a species' gain of Bader electrons overstates what the hole draws from the slab, most of all where its atom is bonded to the surface. A bond here is a distance within about 0.4 Å of the sum of two covalent radii. For H that is 0.3 Å, so a line's fragment may be named without an H that bridges to the surface.", "scale": "The calculation gives only differences, so each functional is made to match one measured line of each element, which no shift depends on: Si 2p3/2 at 107.1 eV in SiH4 gas (our estimate from the 107.3 eV that Ozaki et al., 2016 give for Si 2p, which we take for the doublet's centre); O 1s at 539.9 eV in H2O gas (as given by Ozaki et al., 2016); C 1s at 290.84 eV in CH4 gas (as given by Wang and Chong, 2025).", "known_errors": "Our lab check was on OH, water and small molecules on oxides, half of them on TiO₂. r²SCAN missed 14 measured shifts between two lines of one element in one sample by 0.30 eV on average, or 11% of their mean size (HSE06 by 0.31 eV and PBEsol by 0.29 eV), and by 1.1 at most, and had the right sign in 14 of the 14 of 0.2 eV or more. It missed 4 distances between lines of unlike elements by 0.34 eV on average, or 0.16% (HSE06 by 0.26 eV and PBEsol by 0.53 eV), and by 0.5 at most. That met our own marks. It had no case like this one, with such a species on this sort of substrate, so these values' errors may be larger. On the molecules by which we chose the PAW files, r²SCAN's shifts differed on average from those of all-electron PySCF, whose whole core relaxes, by 0.18 eV for Si (7%; 6 molecules; 0.11 eV in the final-state part alone), 0.03 eV for O (2%; 8 molecules; 0.05 eV in the final-state part alone) and 0.05 eV for C (1%; 10 molecules; 0.03 eV in the final-state part alone). In tests on a few insulators and semiconductors, a line moved by 0.03 eV on average and 0.16 at most with the holes twice as far apart, at the same coverage (21 holes, in PBEsol); by 0.03 eV on average and 0.10 at most with a thicker slab (9 holes, in PBEsol); by 0.01 eV on average and 0.08 at most with a finer k-mesh (15 holes, in PBEsol); by 0.03 eV on average and 0.13 at most with a cutoff of 600 eV and exact projectors (9 holes, in r²SCAN). Between our thin slabs of one compound, the distance of the substrate's own lines from each other varies by up to about 0.4 eV (0.7 in SrTiO₃). No shift of a surface species from a free molecule was checked against measurements, and such a one also has the error of the face's vacuum level. The lines are for this coverage, and include the field of the species in the other cells. In three PBEsol tests outside metals, a quarter of the coverage moved a line by 0.14 to 0.37 eV, or 14 to 27% of the species' change to the vacuum level. A line also depends on its structure: bonds 0.02 Å shorter moved one molecule's Hf 4f by 0.22 eV.", "substrate": {"about": "Its own lines are of a hole on one atom near the clean slab's middle, which is only 5 Å under its outermost atoms, moved by their initial-state shifts to the mean of that element's atoms there.", "binding_energy_eV": {"Si 2p3/2": {"r²SCAN": 108.86, "HSE06": 108.91, "PBEsol": 108.59}, "O 1s": {"r²SCAN": 538.2, "HSE06": 538.17, "PBEsol": 538.16}}, "standard_deviation_of_those_atoms'_levels_in_r²SCAN_eV": {"Si": 0.18, "O": 0.16}, "electronic_permittivity_in_the_slab's_middle_in_r²SCAN": 2.3, "change_of_the_vacuum_level_from_the_clean_face's_in_r²SCAN_eV": -0.06}, "lines": [{"line": "Si 2p3/2", "atom": "Si1", "which_is": "Si in C3H9OSi, bonded to H, O and C, and to O of the surface", "atoms_like_it_with_itself": 1, "bond_lengths_ang": {"H": [1.48], "O": [1.66], "C": [1.84], "surface O": [1.64]}, "height_over_the_clean_face's_outermost_heavy_atom_ang": 0.8, "binding_energy_eV": {"r²SCAN": 107.51, "HSE06": 107.54, "PBEsol": 107.38}, "shifts": [{"from": "the substrate's own line", "eV": {"r²SCAN": -1.35, "HSE06": -1.37, "PBEsol": -1.2}, "initial-state_part_in_r²SCAN_eV": -1.4, "final-state_part_in_r²SCAN_eV": 0.05}, {"from": "free SiHMe(OEt)2's Si bonded to H, 2 O and C", "eV": {"r²SCAN": 0.54, "HSE06": 0.54, "PBEsol": 0.49}, "initial-state_part_in_r²SCAN_eV": 1.09, "final-state_part_in_r²SCAN_eV": -0.55}], "in_r²SCAN": {"bader_charge_without_and_with_the_hole_e": [2.96, 2.58], "species'_gain_of_bader_electrons_with_the_hole": 0.22, "correction_for_the_hole's_images_already_included_eV": 2.43}}, {"line": "O 1s", "atom": "O2", "which_is": "O in C3H9OSi, bonded to C and Si", "atoms_like_it_with_itself": 1, "bond_lengths_ang": {"C": [1.45], "Si": [1.66]}, "hydrogen_bonds": ["accepted from O, 1.70 Å from the H"], "height_over_the_clean_face's_outermost_heavy_atom_ang": 0.1, "binding_energy_eV": {"r²SCAN": 538.1, "HSE06": 538.08, "PBEsol": 538.17}, "shifts": [{"from": "the substrate's own line", "eV": {"r²SCAN": -0.11, "HSE06": -0.09, "PBEsol": 0.01}, "initial-state_part_in_r²SCAN_eV": -0.03, "final-state_part_in_r²SCAN_eV": -0.08}, {"from": "free SiHMe(OEt)2's O bonded to C and Si", "eV": {"r²SCAN": 0.48, "HSE06": 0.49, "PBEsol": 0.46}, "initial-state_part_in_r²SCAN_eV": 1.22, "final-state_part_in_r²SCAN_eV": -0.74}], "in_r²SCAN": {"bader_charge_without_and_with_the_hole_e": [-1.39, -0.79], "species'_gain_of_bader_electrons_with_the_hole": 0.11, "correction_for_the_hole's_images_already_included_eV": 2.37}}, {"line": "C 1s", "atom": "C3", "which_is": "C in C3H9OSi, bonded to 2 H, O and C", "atoms_like_it_with_itself": 1, "bond_lengths_ang": {"H": [1.09, 1.1], "O": [1.45], "C": [1.51]}, "height_over_the_clean_face's_outermost_heavy_atom_ang": -0.5, "binding_energy_eV": {"r²SCAN": 292.14, "HSE06": 292.18, "PBEsol": 292.07}, "shifts": [{"from": "free SiHMe(OEt)2's C bonded to 2 H, O and C", "eV": {"r²SCAN": -0.03, "HSE06": -0.02, "PBEsol": -0.09}, "initial-state_part_in_r²SCAN_eV": 0.68, "final-state_part_in_r²SCAN_eV": -0.71}], "in_r²SCAN": {"bader_charge_without_and_with_the_hole_e": [0.46, -0.59], "species'_gain_of_bader_electrons_with_the_hole": 0.07, "correction_for_the_hole's_images_already_included_eV": 2.33}}, {"line": "C 1s", "atom": "C4", "which_is": "C in C3H9OSi, bonded to 3 H and Si", "atoms_like_it_with_itself": 1, "bond_lengths_ang": {"H": [1.09, 1.09, 1.09], "Si": [1.84]}, "height_over_the_clean_face's_outermost_heavy_atom_ang": 1.7, "binding_energy_eV": {"r²SCAN": 289.97, "HSE06": 290.01, "PBEsol": 290.0}, "shifts": [{"from": "free SiHMe(OEt)2's C bonded to 3 H and Si", "eV": {"r²SCAN": -0.04, "HSE06": -0.03, "PBEsol": -0.08}, "initial-state_part_in_r²SCAN_eV": 0.56, "final-state_part_in_r²SCAN_eV": -0.6}], "in_r²SCAN": {"bader_charge_without_and_with_the_hole_e": [-0.71, -1.41], "species'_gain_of_bader_electrons_with_the_hole": 0.08, "correction_for_the_hole's_images_already_included_eV": 2.52}}, {"line": "C 1s", "atom": "C5", "which_is": "C in C3H9OSi, bonded to 3 H and C", "atoms_like_it_with_itself": 1, "bond_lengths_ang": {"H": [1.09, 1.09, 1.09], "C": [1.51]}, "height_over_the_clean_face's_outermost_heavy_atom_ang": -0.3, "binding_energy_eV": {"r²SCAN": 290.47, "HSE06": 290.48, "PBEsol": 290.42}, "shifts": [{"from": "free SiHMe(OEt)2's C bonded to 3 H and C", "eV": {"r²SCAN": -0.17, "HSE06": -0.16, "PBEsol": -0.23}, "initial-state_part_in_r²SCAN_eV": 0.54, "final-state_part_in_r²SCAN_eV": -0.71}], "in_r²SCAN": {"bader_charge_without_and_with_the_hole_e": [0.06, -1.12], "species'_gain_of_bader_electrons_with_the_hole": 0.05, "correction_for_the_hole's_images_already_included_eV": 2.34}}, {"line": "O 1s", "atom": "O6", "which_is": "surface O bonded to Si, and to Si of the species", "atoms_like_it_with_itself": 1, "bond_lengths_ang": {"Si": [1.61], "species Si": [1.64]}, "height_over_the_clean_face's_outermost_heavy_atom_ang": -0.4, "binding_energy_eV": {"r²SCAN": 537.93, "HSE06": 537.89, "PBEsol": 537.92}, "shifts": [{"from": "the substrate's own line", "eV": {"r²SCAN": -0.27, "HSE06": -0.28, "PBEsol": -0.24}, "initial-state_part_in_r²SCAN_eV": -0.32, "final-state_part_in_r²SCAN_eV": 0.05}], "in_r²SCAN": {"bader_charge_without_and_with_the_hole_e": [-1.63, -0.9], "correction_for_the_hole's_images_already_included_eV": 2.31}}], "agreement_of_the_functionals": {"shifts_whose_sign_they_agree_on": 5, "shifts_whose_sign_they_disagree_on": 0, "other_shifts_within_0.1_eV_of_zero_in_one_or_more": 3, "their_mean_span": "0.07 eV, or 20% of the shifts' mean size"}, "clean_face's_top_atoms'_binding_energies_in_r²SCAN_eV": ["O bonded to H and Si, 0.0 Å deep: 537.80", "O bonded to H and Si, 0.4 Å deep: 538.92", "Si bonded to 4 O, 1.7 Å deep: 108.88", "O bonded to 2 Si, 2.8 Å deep: 538.15"], "structure": {"about": "In Å, with z along the outward normal. The atoms with lines are numbered, and the rest of the species and the slab's nearest atoms follow.", "cell_ang": [[12.048, 0.0, 0.0], [-0.184, 12.041, 0.0], [0.0, 0.0, 23.0]], "atoms": ["Si1 0.00 0.00 0.00", "O2 0.82 1.28 -0.65", "C3 2.11 1.10 -1.27", "C4 -1.42 0.67 0.95", "C5 2.96 2.32 -1.05", "O6 -0.50 -1.01 -1.19", "H 0.96 -0.78 0.80", "H -1.10 1.47 1.62", "H -1.88 -0.11 1.55", "H -2.21 1.06 0.30", "H 3.92 2.20 -1.55", "H 3.14 2.48 0.02", "H 2.48 3.22 -1.45", "H 1.96 0.91 -2.33", "H 2.59 0.21 -0.83", "Si -1.44 -1.14 -2.48", "H -0.01 2.73 -0.98", "H -2.46 3.12 -1.04", "H -4.23 1.89 -0.92", "O -4.49 0.95 -0.80", "O 2.24 0.06 -4.75", "O -1.22 -2.65 -3.09", "O -1.02 -0.01 -3.56", "O -2.99 -0.85 -2.12", "O -0.67 3.45 -1.10", "O 2.00 2.72 -4.33", "O 2.26 5.33 -3.26", "O -3.38 3.27 -1.33", "Si 1.59 1.46 -5.31", "Si 1.47 4.27 -4.22", "O 0.47 5.87 -1.53", "Si -4.37 0.03 -2.09", "Si -0.55 4.72 -2.10", "O -0.03 4.26 -3.60", "Si 2.30 -1.58 -4.82"]}, "run_times": ["the ground state of a slab in VASP, in PBEsol and then r²SCAN and then HSE06, with its answer to a field (114 atoms): 1,136 s on 16 vCPUs (AMD EPYC).", "a core hole of a slab in VASP, in PBEsol and then r²SCAN and then HSE06, 6 runs (114 atoms): 444 to 718 s each on 16 vCPUs (AMD EPYC, Intel Xeon)."]}